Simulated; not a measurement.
{"formula": "RbW3Cl9", "space_group": "P-3", "property": "lattice thermal conductivity", "of": {"temperature_K": 600}, "method": {"name": "the phonons' Boltzmann equation by relaxation times, with three-phonon and isotope scattering but none by spins, and wave-like tunnelling between branches, on forces from r²SCAN+U", "program": "The DFT code and phono3py 4.13, with our own scripts for the force constants", "known_error": "In our tests near 300 K, some in PBEsol, crystals that were too anharmonic for this method or had imaginary modes came out at 0.3 to 4 times the measured value."}, "notes": ["An element's sites are numbered in the order in which the structure lists them.", "Wavevectors q are in the reciprocal axes of the conventional cell.", "The values leave out spin–orbit coupling.", "The remaining notes are on the crystal's structure and ground state.", "The gap in r²SCAN+U may be too narrow, but a U on Mo or W can also open a gap in a crystal that is really a metal.", "The magnetic orders were compared without spin–orbit coupling, which is strong on W, and can change which is lowest.", "r²SCAN+U can choose the wrong magnetic order, or give one to a crystal that really has none."], "caution": "Some of these results are doubtful; see the notes after them.", "values": {"conductivity_W_per_m_K": null}, "structure": {"cell": {"a": 9.483, "c": 8.737}, "sites": [["Rb", "2d", "1/3", "2/3", 0.0667], ["W", "6g", 0.0231, 0.2019, 0.6465], ["Cl", "6g", 0.0251, 0.2204, 0.1788], ["Cl", "6g", 0.0446, 0.42, 0.807], ["Cl", "6g", 0.1695, 0.7534, 0.5005]], "relaxed_in": "r²SCAN+U (U = 3 eV on W)", "starting_structure": "a measured one from the Crystallography Open Database"}, "ground_state": {"method": "r²SCAN+U", "program": "dft", "energy_above_hull_meV_per_atom": 142, "magnetic_order": "ferrimagnetic"}, "notes_on_the_results": {"notes": ["The conductivity isn't settled, since the fitted force constants give imaginary phonons, among them a long sound wave of 2i cm⁻¹ at q = (0, 0, 1/12) (in the Brillouin zone of P-3), moving the atoms mostly perpendicular to c, with 57% of its kinetic energy on W and 34% on Cl (11% on Cl1 and 11% on Cl2), which may be the fit's error or a real instability.", "With the imaginary modes simply left out, phono3py gives 0.27 W/(m K) at 600 K, as a mean over directions, with principal values from 0.26 to 0.28. That is by relaxation times and tunnelling, and without four-phonon scattering. It may be far off, and counts as no value. In our test in DFT, five real crystals with modes of up to 110i cm⁻¹ came out at 0.3 to 1.9 times their measured conductivities.", "The forces are those of the ferrimagnetic state that was calculated, at 0 K. Its spins or orbitals then have less symmetry than the crystal, so the fit averages the force constants over their domains, and misses the harmonic forces by 6.7%. Heat that the spins carry is left out, and so is their scattering of phonons. That scattering would lower the lattice's part, above all where the spins are disordered. In our test at 300 K, MnF₂, MnO and MnTe, and NiO and Fe₂O₃ with a U, came out at 0.7 to 1.4 times their measured conductivities, but Cr₂O₃ at 3.4 times.", "A separate calculation of its harmonic spectrum, by frozen waves, found no imaginary mode at its own wavevectors.", "The remaining notes are on the crystal's structure and ground state.", "Its volume ends 8% larger than in the measured structure from which it began, which is beyond the usual error.", "The lowest calculated mixture of competing phases rests on the fitted energy of W, with which that metal's compounds are usually off by 0.1 eV for each of its atoms, and seldom by over 0.3. Alloys and other metal-rich compounds of W are left out in r²SCAN+U, and one of them might lower the mixture.", "Its opposed W moments are equal, as in an antiferromagnet, and it counts as ferrimagnetic only because the cell that was calculated lacks the symmetry that relates their sites in the structure that is given.", "In its magnetic order, a distortion shifts atoms by up to 0.10 Å, which is averaged out in the structure that is given.", "A U works against bonds between atoms of Mo or W, and favours moments in their place: in our tests with r²SCAN, it removed the pairs of MoO₂'s measured structure, and took the real La₂Mo₂O₇ from 9 to 67 meV per atom above the hull. Here such atoms have moments and lie near enough to bond, so those moments, the structure and any gap may be false, and the crystal may seem more stable than it is."]}, "run_times": {"this_property": ["Drawing of randomly displaced supercells: 2 s on 4 vCPUs (AMD EPYC).", "r²SCAN+U single point, 58 runs (spin-polarised): from 16 s (78 atoms, 2 k-points) to 88 s (130 atoms, 4 k-points) on 16 vCPUs, summing to 38 min.", "PBEsol+U single point, 2 runs (26 atoms, spin-polarised): 28 s (3×3×3 k-mesh) and 38 s (64 k-points) on 16 vCPUs (AMD EPYC).", "PBEsol+U relaxation (26 atoms, 3×3×3 k-mesh, spin-polarised, 7 steps): 55 s on 16 vCPUs (AMD EPYC).", "PBEsol+U single point with band energies, 2 runs (26 atoms, 64 k-points, spin-polarised): 96 s (bands at 106 k-points) and 3.0 min (bands at 67 k-points) on 16 vCPUs.", "PBEsol+U DFPT permittivity and Born charges with their ground state (26 atoms, 3×3×3 k-mesh, further k-points of its own for the field's response, spin-polarised): 3.0 min on 16 vCPUs (AMD EPYC).", "phono3py, harmonic phonons, after a fit of force constants to given forces (26 atoms, 175 q-points): 2.0 min on 16 vCPUs (AMD EPYC).", "phono3py, phonon Boltzmann transport by relaxation times with three-phonon scattering, after a fit of force constants to given forces (26 atoms, 175 q-points): 3.5 min on 16 vCPUs (AMD EPYC).", "Together these used 14 vCPU-hours."]}}